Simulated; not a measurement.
{"formula": "CaCu2Ga2", "space_group": "I4/mmm", "property": "relaxed structure and formation energy", "method": {"name": "r²SCAN", "program": "dft", "known_error": "On alloys and other crystals with few anions or none in our tests, it missed measured formation enthalpies by 0.05 eV per atom and volumes by 1.5% on average. Its competing phases and elements may have used any of our builds. Put on one zero, their energies agreed within 0.13 meV per atom in nine of ten, but about one magnetic run in fifty ended in another state."}, "notes": ["A learned potential took the relaxation's first steps, and DFT finished it. No distortion of lower symmetry was looked for, except any that an order of spins or orbitals brings, so the crystal may be unstable against one.", "The hull is built from a list of measured and predicted phases of these elements, in the same method. Most of those were relaxed by a learned potential and then loosely by DFT, which in a few left the potential's cell as it was.", "In our tests the cohesive energies of 22 transition metals missed by 0.4 eV per atom on average, and a compound carries its elements' errors in proportion.", "The states at the Fermi level are averaged over about 0.1 eV.", "The formation energy is relative to fcc Ca, fcc Cu and α-Ga."], "values": {"formation_energy_eV_per_atom": -0.3, "energy_above_hull_meV_per_atom": 61, "cohesive_energy_eV_per_atom": 3.41, "band_gap_eV": 0.0, "states_at_fermi_level_per_eV_per_atom": 0.41, "unenhanced_sommerfeld_coefficient_mJ_per_K2_per_mol_of_atoms": 0.97, "density_g_per_cm3": 5.83, "volume_Å3_per_atom": 17.47, "magnetic_order": "none", "dimensions_of_bonding": 3, "is_polar": false, "nearest_neighbours_Å": {"Cu–Cu": 2.44, "Cu–Ga": 2.47, "Ca–Cu": 3.15}, "neighbours": {"Ca": "8 Cu at 3.15 Å and 8 Ga at 3.31 Å", "Cu": "1 Cu at 2.44 Å, 4 Ga at 2.47 Å and 4 Ca at 3.15 Å", "Ga": "4 Cu at 2.47 Å, 4 Ga at 2.90 Å and 4 Ca at 3.31 Å [distorted cuboctahedron]"}, "lowest_mixture_of_other_formulas": [{"formula": "CaGa2", "space_group": "P6_3/mmc", "share_of_atoms": 0.6, "formation_energy_eV_per_atom": -0.601, "structure_is_from": "the Materials Project"}, {"formula": "Cu", "share_of_atoms": 0.4}], "energy_above_that_mixture_meV_per_atom": 61}, "structure": {"cell": {"a": 4.098, "c": 10.402}, "sites": [["Ca", "2a", 0, 0, 0], ["Cu", "4e", 0, 0, 0.3825], ["Ga", "4d", 0, 0.5, 0.25]], "relaxed_in": "r²SCAN", "before_relaxation": {"source": "a calculated one from the Open Quantum Materials Database", "space_group": "I4/mmm", "cell": {"a": 4.122, "c": 10.544}, "sites": [["Ca", "2a", 0, 0, 0], ["Cu", "4e", 0, 0, 0.3842], ["Ga", "4d", 0, 0.5, 0.25]]}}, "notes_on_the_results": {"notes": ["Another structure of this formula, one from Alexandria in space group P4/nmm, lies 36 meV per atom below the crystal. That structure has a formation energy of −0.335 eV per atom and 17.5 Å³ per atom, and is listed with 10 atoms in its primitive cell. On its own mesh of k-points, that structure's gap is zero in r²SCAN.", "No lower state came from starting with parallel spins."]}, "run_times": {"relaxation_and_ground_state": ["The learned potential PET-MAD, first guess at the structure, which DFT may not use (5 atoms): 9 s on 4 vCPUs (AMD EPYC).", "r²SCAN single point, 5 runs (5 atoms): from 6 s (400 k-points, light settings) to 12 s (400 k-points, spin-polarised, light settings) on 4 vCPUs (Intel Xeon), summing to 45 s.", "r²SCAN relaxation, 2 runs (5 atoms, 5 steps): 14 s (512 k-points) and 19 s (972 k-points) on 4 vCPUs (Intel Xeon).", "r²SCAN single point with band energies (5 atoms, 512 k-points, bands at 210 k-points): 21 s on 4 vCPUs (Intel Xeon).", "Together these used 7.2 vCPU-minutes."]}}